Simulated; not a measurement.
{"material": "amorphous Al₅₄Si₂₈B₁₈ oxide", "family": "silicate glasses and oxynitrides", "design": {"base": "Al", "second": "Si", "second_percent": 28, "third": "B", "third_percent": 18, "fourth": null, "fourth_percent": 0, "nitrogen": 0}, "nominal_atomic_percent": {"Al": 20.45, "B": 6.82, "O": 62.12, "Si": 10.61}, "method": "One cell of this glass, which learned potentials quenched from the melt and DFT then relaxed. One cell's values scatter about the glass's. Springs kept the hot anions from pairing. So fast a quench leaves more disorder than a real glass has, and the composition may really crystallise or unmix. VASP then calculated the cells in r²SCAN+rVV10 at one k-point, without spin. A cell counts as relaxed if no force is over 0.15 eV/Å. A learned potential proposes how the ions follow a strain or a field, and directions in which it slides are pinned. That can leave one cell's modulus a fifth too high. The moduli are Voigt's averages, an upper bound. Neighbours are counted within 1.32 times the cation's usual distance to its three nearest anions, and their means are over the cations. The mean bond length averages each kind of bond's median. The formation energy is from the elements' crystals and molecules, whose runs had their own cutoff and k-meshes, with no correction. The electrons' responses are plain r²SCAN's. The spectrum is of independent electrons on a finer mesh, with the empty bands raised by HSE06's shift. Tauc's line is fitted where α is 30,000 to 200,000 per cm, and no gap is given where it ends well below the cells' lowest transitions. The index is at 633 nm, from ε∞ in a finite field, with that spectrum's dispersion.", "check_against_measurements": {"summary": "Against measurements on dense films and bulk glasses of oxides and oxynitrides, this method's mean error, and its root-mean-square error in a change, were: density 1% low and 5% (45 cases); Young's modulus 18% low and 21% (29 cases); index 1% high and 3% (34 cases); dielectric constant κ 3% low and 37% (76 cases); Tauc gap 13% low and 23% (31 cases, and 1 with no value). Over amorphous materials of all sorts, they were 1% high and 2% for 50 bond lengths, and 1% high and 13% for 53 coordination numbers. No formation energy or thermal conductivity was compared.", "properties": {"density": {"bar": "met", "least_change_taken_as_resolved": "12%"}, "Young's modulus": {"bar": "missed, with an error in a change of 21% (23% among films), against a bar of 11% and 64% for predicting no change", "least_change_taken_as_resolved": "26%"}, "refractive index": {"bar": "missed, with an error in a change of 4.1% among films, against a bar of 3.5% and 19% for predicting no change", "least_change_taken_as_resolved": "7%"}, "dielectric constant κ": {"bar": "missed, with an error in a change of 37% (45% among films), against a bar of 15% and 90% for predicting no change", "least_change_taken_as_resolved": "45%"}, "Tauc gap": {"bar": "missed, with an error in a change of 23%, against a bar of 9% and 39% for predicting no change", "least_change_taken_as_resolved": "26%"}, "mean bond length": {"bar": "missed, with an error in a change of 2.7% among films, against a bar of 2% and 22% for predicting no change", "least_change_taken_as_resolved": "4%"}, "mean coordination number": {"bar": "missed, with an error in a change of 13% (15% among films), against a bar of 10% and 69% for predicting no change", "least_change_taken_as_resolved": "17%"}}}, "atoms_in_the_cell": {"Al": 21, "B": 7, "O": 64, "Si": 11}, "density_g_per_cm3": 2.485, "youngs_modulus_gpa": 83.377, "mean_coordination": 3.974, "mean_bond_length_angstrom": 1.679, "formation_energy_ev_per_atom": -2.985, "static_dielectric_constant": 5.557, "refractive_index": 1.546, "tauc_gap_ev": 6.417, "bulk_modulus_gpa": 60.82, "shear_modulus_gpa": 32.786, "electronic_dielectric_constant": 2.362, "hse06_gap_between_levels_at_gamma_ev": 5.725, "failures": [], "structure_from_the_learned_potential": {"cubic_cell_side_angstrom": 10.976, "positions_angstrom": {"Al": [[4.971, 9.099, 7.466], [10.417, 6.594, 6.108], [4.113, 6.663, 5.155], [9.145, 1.429, 0.585], [7.127, 6.022, 5.426], [10.806, 0.495, 3.105], [3.555, 9.221, 10.351], [1.767, 4.508, 1.674], [8.741, 3.676, 6.391], [10.89, 8.898, 7.741], [7.25, 7.762, 8.284], [3.983, 4.22, 7.141], [9.378, 5.838, 8.465], [7.118, 5.754, 10.834], [2.989, 3.918, 9.777], [2.278, 1.801, 3.354], [1.601, 2.143, 8.203], [4.362, 5.733, 1.058], [9.53, 9.831, 4.992], [8.138, 10.248, 7.579], [6.531, 6.986, 2.861]], "B": [[7.73, 2.064, 8.387], [7.057, 2.753, 10.598], [6.485, 1.474, 1.862], [1.6, 6.23, 4.138], [9.238, 7.209, 3.842], [6.312, 3.141, 5.701], [3.384, 10.938, 8.045]], "O": [[9.648, 9.733, 6.792], [9.513, 2.626, 5.321], [10.356, 5.0, 9.57], [5.353, 10.705, 4.657], [7.073, 4.051, 10.654], [1.951, 5.566, 3.04], [1.27, 8.638, 6.623], [7.933, 10.539, 5.016], [2.829, 5.088, 0.341], [6.648, 1.969, 5.096], [3.906, 5.238, 8.71], [2.747, 2.927, 2.076], [9.91, 7.234, 2.677], [8.371, 9.067, 9.062], [9.008, 10.939, 10.704], [5.4, 7.556, 8.423], [10.657, 0.29, 4.899], [4.04, 2.846, 10.694], [0.791, 2.265, 4.069], [4.934, 4.306, 1.848], [3.199, 7.583, 9.827], [3.515, 5.331, 5.956], [2.296, 0.562, 8.422], [6.261, 8.74, 2.757], [2.393, 10.145, 0.245], [7.543, 6.862, 6.825], [8.039, 0.949, 7.702], [1.073, 8.727, 2.008], [4.008, 9.921, 8.774], [5.69, 6.481, 4.478], [8.056, 6.549, 3.979], [10.361, 7.215, 7.761], [3.006, 3.142, 8.06], [5.331, 6.15, 10.586], [1.597, 0.275, 2.585], [0.602, 6.009, 4.98], [4.124, 10.974, 6.839], [9.712, 2.595, 10.429], [9.563, 5.172, 6.734], [4.999, 9.117, 0.343], [4.564, 7.096, 2.107], [8.125, 3.283, 7.945], [2.696, 10.072, 4.933], [7.201, 6.311, 1.45], [2.517, 7.372, 4.498], [6.971, 1.925, 9.537], [1.246, 3.15, 9.7], [7.921, 6.439, 9.378], [9.708, 7.889, 4.975], [6.657, 9.347, 7.338], [3.445, 1.555, 4.59], [0.6, 2.048, 6.828], [10.906, 9.567, 9.313], [3.6, 9.514, 2.504], [3.973, 8.211, 6.227], [9.789, 8.619, 0.528], [5.306, 3.296, 6.543], [0.277, 4.155, 0.965], [9.997, 9.795, 3.081], [5.133, 1.686, 1.84], [9.942, 1.443, 2.058], [7.064, 0.75, 2.835], [7.232, 4.233, 5.501], [7.331, 1.974, 0.862]], "Si": [[4.397, 6.654, 9.346], [2.473, 8.64, 5.609], [10.898, 1.873, 5.403], [3.912, 0.172, 5.19], [4.267, 2.955, 1.296], [6.782, 0.49, 4.419], [2.188, 9.903, 1.801], [10.425, 8.616, 2.002], [10.809, 3.748, 10.449], [9.544, 9.557, 10.179], [4.907, 8.725, 1.895]]}}, "structure_relaxed_by_dft": {"cubic_cell_side_angstrom": 10.969, "positions_angstrom": {"Al": [[4.97, 9.097, 7.451], [10.412, 6.584, 6.11], [4.116, 6.671, 5.139], [9.124, 1.43, 0.604], [7.124, 6.0, 5.421], [10.814, 0.489, 3.106], [3.565, 9.228, 10.342], [1.759, 4.505, 1.674], [8.736, 3.669, 6.375], [10.889, 8.887, 7.748], [7.233, 7.754, 8.276], [3.966, 4.238, 7.137], [9.352, 5.839, 8.454], [7.104, 5.749, 10.824], [2.977, 3.927, 9.765], [2.284, 1.81, 3.349], [1.583, 2.153, 8.211], [4.354, 5.732, 1.066], [9.54, 9.814, 4.989], [8.138, 10.229, 7.549], [6.544, 6.97, 2.865]], "B": [[7.726, 2.05, 8.375], [7.047, 2.752, 10.582], [6.479, 1.476, 1.86], [1.604, 6.218, 4.141], [9.249, 7.195, 3.834], [6.296, 3.131, 5.703], [3.388, 10.942, 8.034]], "O": [[9.653, 9.71, 6.786], [9.494, 2.612, 5.301], [10.321, 4.997, 9.564], [5.357, 10.671, 4.643], [7.041, 4.05, 10.634], [1.96, 5.545, 3.047], [1.275, 8.633, 6.632], [7.942, 10.524, 5.021], [2.824, 5.086, 0.341], [6.625, 1.943, 5.122], [3.899, 5.246, 8.701], [2.733, 2.926, 2.06], [9.926, 7.224, 2.673], [8.356, 9.058, 9.052], [8.981, 10.93, 10.723], [5.389, 7.558, 8.418], [10.663, 0.282, 4.9], [4.028, 2.845, 10.674], [0.804, 2.266, 4.084], [4.924, 4.302, 1.847], [3.188, 7.59, 9.834], [3.498, 5.342, 5.939], [2.302, 0.582, 8.407], [6.284, 8.723, 2.75], [2.416, 10.165, 0.246], [7.538, 6.824, 6.834], [8.054, 0.932, 7.702], [1.094, 8.724, 1.998], [3.999, 9.906, 8.755], [5.695, 6.476, 4.472], [8.065, 6.534, 3.982], [10.35, 7.208, 7.763], [2.976, 3.165, 8.046], [5.317, 6.149, 10.589], [1.607, 0.28, 2.591], [0.608, 6.009, 4.992], [4.133, 0.005, 6.826], [9.692, 2.59, 10.435], [9.567, 5.158, 6.729], [5.009, 9.103, 0.339], [4.552, 7.095, 2.115], [8.11, 3.274, 7.925], [2.691, 10.074, 4.932], [7.201, 6.295, 1.451], [2.513, 7.377, 4.486], [6.957, 1.914, 9.526], [1.234, 3.16, 9.708], [7.905, 6.44, 9.375], [9.717, 7.882, 4.971], [6.658, 9.328, 7.313], [3.468, 1.558, 4.566], [0.57, 2.052, 6.842], [10.889, 9.578, 9.312], [3.622, 9.525, 2.511], [3.976, 8.211, 6.214], [9.784, 8.611, 0.526], [5.29, 3.32, 6.54], [0.258, 4.179, 0.97], [10.012, 9.779, 3.084], [5.126, 1.686, 1.832], [9.938, 1.436, 2.068], [7.055, 0.754, 2.839], [7.229, 4.217, 5.49], [7.325, 1.984, 0.864]], "Si": [[4.387, 6.659, 9.348], [2.469, 8.638, 5.605], [10.886, 1.868, 5.404], [3.921, 0.171, 5.178], [4.255, 2.952, 1.286], [6.784, 0.478, 4.422], [2.208, 9.907, 1.803], [10.436, 8.607, 1.992], [10.787, 3.751, 10.45], [9.52, 9.557, 10.176], [4.922, 8.718, 1.895]]}}, "run_times": ["melt and quench on the learned potential PET-MAD-S 1.6 (with VASP's single points, to correct its pressure), 5 runs (103 atoms): 3,264 to 7,082 s each on 4 vCPUs (AMD EPYC, Intel Xeon).", "r²SCAN+rVV10 relaxation in VASP, 6 runs (100 to 103 atoms): 248 to 486 s each on 16 vCPUs (AMD EPYC, Intel Xeon).", "r²SCAN response to a field in VASP, 4 runs (103 atoms): 761 to 1,154 s each on 16 vCPUs (AMD EPYC, Intel Xeon).", "r²SCAN+rVV10 force constants in VASP, 4 runs (103 atoms): 400 to 568 s each on 16 vCPUs (AMD EPYC, Intel Xeon).", "r²SCAN+rVV10 elastic constants in VASP, 6 runs (100 to 103 atoms): 514 to 1,048 s each on 16 vCPUs (AMD EPYC, Intel Xeon).", "HSE06 levels in VASP, 4 runs (103 atoms): 121 to 152 s each on 16 vCPUs (AMD EPYC, Intel Xeon).", "r²SCAN optical spectrum in VASP, 4 runs (103 atoms): 344 to 487 s each on 16 vCPUs (AMD EPYC, Intel Xeon).", "r²SCAN response to a field in VASP (again, by damped steps, as the Born charges had missed their sum rule) (103 atoms): 2,002 s on 16 vCPUs (AMD EPYC).", "melt and quench on the learned potential PET-MAD-S 1.6 (100 atoms): 6,845 s on 4 vCPUs (AMD EPYC)."]}